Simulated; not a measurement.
{"formula": "La7Ru2Ag2", "space_group": "Imm2", "property": "Bader charges", "method": {"name": "r²SCAN, with Bader's analysis of the density", "program": "our DFT code", "known_error": "In our tests on over 100 crystals, our DFT code's and VASP's mean charges of an element differed by 0.01 e in the median, and by about 0.3 e at most, in perchlorates, where our DFT code's match a calculation with all the electrons."}, "notes": ["Sites are numbered by element in the order of the structure's list, and are given only where an element's atoms differ by 0.05 e or more.", "A Bader charge is not an oxidation state: in a salt it's usually smaller, and in an alloy it also counts how the atoms share the space.", "Our own script averages the atoms' charges, and gives any maximum of the density on a bond between two like atoms of a non-metal or metalloid to those atoms.", "Electrons between the atoms, as in an electride, count as an atom's unless the density has a maximum there."], "caution": "The crystal's structure or ground state is in some doubt; see the notes after the results.", "structure": {"cell": {"a": 4.029, "b": 16.093, "c": 10.036}, "sites": [["La", "2a", 0, 0, 0], ["La", "4d", 0, 0.1263, 0.4211], ["La", "4d", 0, 0.319, 0.612], ["La", "4d", 0, 0.348, 0.2659], ["Ru", "4d", 0, 0.252, 0.9325], ["Ag", "2a", 0, 0, 0.6787], ["Ag", "2b", 0, 0.5, 0.7617]], "relaxed_in": "r²SCAN", "starting_structure": "a calculated one from the Alexandria database"}, "values": {"mean_charges_e": {"La": 0.92, "Ru": -1.95, "Ag": -1.27}, "charges_of_unlike_sites_e": {"La1": 0.76, "La2": 1.05, "La3": 0.74, "La4": 1.05}, "mean_basin_volumes_Å3": {"La": 27.9, "Ru": 31.0, "Ag": 34.0}}, "ground_state": {"method": "r²SCAN", "program": "our DFT code", "energy_above_hull_meV_per_atom": 77, "magnetic_order": "ferromagnetic", "kind_of_order_is_decided_in_this_method": false}, "notes_on_the_results": {"notes": ["The remaining notes are on the crystal's structure and ground state.", "The magnetic order is undecided, since a rougher run with opposed spins, which are slight within the atomic spheres, ended near or below parallel spins and wasn't followed up. DFT often gives a metal weak moments that the real one lacks, so this one's may not be real."]}, "run_times": {"this_property": ["Our DFT code, r²SCAN single point with Bader charges (11 atoms, 288 k-points, spin-polarised): 2.6 min on 16 vCPUs (AMD EPYC)."]}}